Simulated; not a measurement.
{"formula": "Co6OF11", "space_group": "Amm2", "property": "magnetic ground state among collinear orders", "method": {"name": "r²SCAN+U (U = 2.3 eV on Co)", "program": "dft", "known_error": "On oxides and halides with a U in our tests, it told rightly whether a magnet has a net moment or is an antiferromagnet in 158 of 184, missed measured ordered moments by 0.3 μB on average, and gave an order to 10 of 11 that really have none. Its competing phases and elements may have used any of our builds. Put on one zero, their energies agreed within 0.13 meV per atom in nine of ten, but about one magnetic run in fifty ended in another state."}, "notes": ["The moments are spins alone, and a site's is that within a sphere whose radius is about 0.4 of its atom's shortest bond.", "A label such as Co1 counts that element's sites, in the structure's order.", "In our tests on five chlorides and bromides, the gap in r²SCAN with a U was up to 1.5 eV too narrow. We have tested no fluoride, whose gap may be several eV too narrow."], "caution": "Some of these results are doubtful; see the notes after them.", "values": {"magnetic_order": "ferrimagnetic", "kind_of_order_is_decided_in_this_method": true, "net_moment_μB_per_formula_unit": 1.0, "magnetisation_T": 0.056, "site_moments_μB": {"Co1": 2.8, "Co2": -2.53, "Co3": 2.62, "Co4": -2.63, "O": 0.38, "F4": 0.06}, "list_of_orders": [{"order": "the ground state's order (spins opposed in none of the Co1–Co1 pairs at 3.19 Å, all of the Co1–Co2 pairs at 3.42 Å, all of the Co3–Co4 pairs at 3.63 Å, all of the Co2–Co3 pairs at 3.68 Å, all of the Co3–Co4 pairs at 3.69 Å and all of the Co1–Co2 pairs at 3.84 Å)", "energy_meV_per_magnetic_atom": -32}, {"order": "spins opposed in none of the Co1–Co1 pairs at 3.19 Å, all of the Co1–Co2 pairs at 3.42 Å, all of the Co3–Co4 pairs at 3.63 Å, all of the Co2–Co3 pairs at 3.68 Å, none of the Co3–Co4 pairs at 3.69 Å and all of the Co1–Co2 pairs at 3.84 Å", "energy_meV_per_magnetic_atom": -30}, {"order": "spins opposed in none of the Co1–Co1 pairs at 3.19 Å, all of the Co1–Co2 pairs at 3.42 Å, half of the Co3–Co4 pairs at 3.63 Å, half of the Co2–Co3 pairs at 3.68 Å, half of the Co3–Co4 pairs at 3.69 Å and all of the Co1–Co2 pairs at 3.84 Å", "energy_meV_per_magnetic_atom": -28}, {"order": "spins opposed in all of the Co1–Co1 pairs at 3.19 Å, half of the Co1–Co2 pairs at 3.42 Å, half of the Co3–Co4 pairs at 3.63 Å, half of the Co2–Co3 pairs at 3.68 Å, half of the Co3–Co4 pairs at 3.69 Å and half of the Co1–Co2 pairs at 3.84 Å", "energy_meV_per_magnetic_atom": -15.5}, {"order": "parallel spins", "energy_meV_per_magnetic_atom": 0}]}, "structure": {"cell": {"a": 3.171, "b": 19.958, "c": 6.52}, "sites": [["Co", "2a", 0, 0, 0], ["Co", "2b", 0.5, 0, 0.4628], ["Co", "4d", 0, 0.1658, 0.4823], ["Co", "4e", 0.5, 0.1671, 0.9812], ["O", "2a", 0, 0, 0.2681], ["F", "2a", 0, 0, 0.688], ["F", "4d", 0, 0.1649, 0.1768], ["F", "4d", 0, 0.1686, 0.787], ["F", "4e", 0.5, 0.0649, 0.9688], ["F", "4e", 0.5, 0.101, 0.4863], ["F", "4e", 0.5, 0.2317, 0.4816]], "relaxed_in": "r²SCAN+U (U = 2.3 eV on Co)", "starting_structure": "a calculated one from the Alexandria database"}, "ground_state": {"method": "r²SCAN+U", "program": "dft", "energy_above_hull_meV_per_atom": 27}, "notes_on_the_results": {"notes": ["By their coarse meshes of k-points, the list's energies can be several meV off.", "Spins are parallel out to 3.17 Å, and opposed in all of the Co1–Co2 pairs at 3.41 Å and in all of the Co3–Co4 pairs at 3.63 Å.", "This is the lowest state found from 37 collinear starts. The list's distances and energies, per Co, are from rougher runs with fewer k-points, on the structure relaxed from parallel spins. With the two compared states relaxed and with the full k-points, this state lies 37 meV per Co below parallel spins. The list leaves out further states, from −28 up.", "The electrons with a U may settle in several states, and this is the lowest that a search found in this cell."]}}